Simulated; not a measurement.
{"series": "Hf0.25Zr0.75O2 with 2n La on cation sites and n anion vacancies, in a cell of 32 formula units, stress-free", "what_changes": "the number n", "about": "These values are gathered from the members' own records, and the series may have further members that aren't given here. A pair of members is compared in the methods that have both. The methods disagree on it if two put it in opposite orders, each by more than any stated margin, and it's otherwise too close to tell if one is within that margin. Signs are counted likewise. A percentage is null where the mean size is within the margin. Agreement between methods doesn't show that they're right.", "quantities": [{"quantity": "the monoclinic (P2₁/c) phase's energy over the polar phase's, in meV per formula unit", "methods_and_checks": ["DFT, from structures that the learned potential PET-MAD proposed. Each semilocal functional has its own relaxations, and any other method is a single point on those of r²SCAN+rVV10. The nearest checks against measurements follow, for r²SCAN+rVV10. The tetragonal phase's energy over the monoclinic's at 0 K, against the heats of that change in hot HfO2 and ZrO2: 28% too high on 2 values (mark 30%); the change is 98% off. This missed our marks. Whether the dopants with which one lab found a high remanent polarisation (Y, La, Sr, Ba, Nd, Sm and Er) favour polar over monoclinic HfO2, at 6.25%, more than those with a low one (Al, Ga, In, Mg, Co and Ni): 42 of 42 pairs go the right way. This met our marks. The order within either group wasn't tested. Which way HfO2's phases move with more Y, Sr, Ba, Mg or Ce, against experiment: 5 of 6 go the right way. This met our marks. The wrong one is Mg's."], "members": [{"member": "n = 0 (Zr24Hf8O64)", "r²SCAN+rVV10": -36.4, "r²SCAN": -52.9, "PBEsol": -54.5, "LDA": -41.7, "HSE06": -63.9}, {"member": "n = 1 (Zr23Hf7La2O63)", "r²SCAN+rVV10": -12.3, "r²SCAN": -26.3, "PBEsol": -28.7, "LDA": -16.3, "HSE06": -35.7}, {"member": "n = 2 (Zr21Hf7La4O62)", "note": "Its own record lists a doubt. The cell that is listed as the polar phase is strongly distorted, and lies 38% of the way to the tetragonal phase.", "r²SCAN": -10.6, "PBEsol": -9.0, "LDA": 10.4, "HSE06": -22.0}]}, {"quantity": "the tetragonal (P4₂/nmc) phase's energy over the polar phase's, in meV per formula unit", "methods_and_checks": ["DFT, from structures that the learned potential PET-MAD proposed. Each semilocal functional has its own relaxations, and any other method is a single point on those of r²SCAN+rVV10. The nearest checks against measurements follow, for r²SCAN+rVV10. The tetragonal phase's energy over the monoclinic's at 0 K, against the heats of that change in hot HfO2 and ZrO2: 28% too high on 2 values (mark 30%); the change is 98% off. This missed our marks. Whether the dopants with which one lab found a high remanent polarisation (Y, La, Sr, Ba, Nd, Sm and Er) favour polar over monoclinic HfO2, at 6.25%, more than those with a low one (Al, Ga, In, Mg, Co and Ni): 42 of 42 pairs go the right way. This met our marks. The order within either group wasn't tested. Which way HfO2's phases move with more Y, Sr, Ba, Mg or Ce, against experiment: 5 of 6 go the right way. This met our marks. The wrong one is Mg's."], "members": [{"member": "n = 0 (Zr24Hf8O64)", "r²SCAN+rVV10": 40.3, "r²SCAN": 43.3, "PBEsol": 38.2, "LDA": 24.6, "HSE06": 42.8}, {"member": "n = 1 (Zr23Hf7La2O63)", "note": "Its own record lists a doubt. Of the Hf and Zr that could have eight bonds in the tetragonal cell, fewer keep them in r²SCAN (50%) than in r²SCAN+rVV10 (84%). So that cell has distorted there, and part of the difference between the functionals is one of structure.", "r²SCAN+rVV10": 10.9, "PBEsol": 8.8, "LDA": -3.8, "HSE06": 11.7}, {"member": "n = 2 (Zr21Hf7La4O62)", "note": "Its own record lists a doubt. The cell that is listed as the polar phase is strongly distorted, and lies 38% of the way to the tetragonal phase. The cell that is listed as tetragonal is so only on average. It has distorted with the cell's own period, and only 43% of the Hf and Zr that could have eight bonds keep them. An undistorted tetragonal phase would lie higher.", "r²SCAN": -28.0, "PBEsol": -30.8, "LDA": -39.8, "HSE06": -27.9}]}, {"quantity": "the polar phase's gap, in eV", "methods_and_checks": ["DFT, from structures that the learned potential PET-MAD proposed. Each semilocal functional has its own relaxations, and any other method is a single point on those of r²SCAN+rVV10. The gap counts a defect's level. The nearest checks against measurements follow. The HSE06 gap, against a film of Hf0.5Zr0.5O2: 6% too high on 1 value (mark 10%). This met our marks."], "members": [{"member": "n = 0 (Zr24Hf8O64)", "r²SCAN+rVV10": 4.49, "r²SCAN": 4.48, "PBEsol": 3.95, "LDA": 3.97, "HSE06": 5.62}, {"member": "n = 1 (Zr23Hf7La2O63)", "r²SCAN+rVV10": 3.94, "r²SCAN": 3.97, "PBEsol": 3.47, "LDA": 3.45}, {"member": "n = 2 (Zr21Hf7La4O62)", "note": "Its own record lists a doubt. The cell that is listed as the polar phase is strongly distorted, and lies 38% of the way to the tetragonal phase.", "r²SCAN+rVV10": 4.04, "r²SCAN": 4.09, "PBEsol": 3.57, "LDA": 3.54, "HSE06": 5.16}]}, {"quantity": "the barrier to uniform reversal by the tetragonal structure, in meV per formula unit", "methods_and_checks": ["DFT, from structures that the learned potential PET-MAD proposed. Each semilocal functional has its own relaxations, and any other method is a single point on those of r²SCAN+rVV10. A barrier is its top over the starting state, so it leaves out the larger climb from any lower structure on the way. Barriers have no measured values. The nearest checks against measurements follow, for r²SCAN+rVV10. The steepest slope of a uniform reversal's energy against its polarisation, on the route where it's least, against the coercive fields along c of (111) HfO2 films with Ce, Y or Zr: 7.7 times as large on 5 values (mark 50%). This missed our marks. Films switch by nuclei and moving walls."], "members": [{"member": "n = 0 (Zr24Hf8O64)", "r²SCAN+rVV10": 51.6, "r²SCAN": 50.5, "PBEsol": 49.9, "LDA": 47.3, "HSE06": 49.8}, {"member": "n = 1 (Zr23Hf7La2O63)", "r²SCAN+rVV10": 54.0, "r²SCAN": 51.7, "PBEsol": 48.6, "LDA": 45.6, "HSE06": 49.2}, {"member": "n = 2 (Zr21Hf7La4O62)", "note": "No value, as the reversed state relaxed to a structure nearer to the cubic phase."}], "agreement": {"margin": 2.0, "all methods": {"on_each_member's_sign": {"agree": 2, "disagree": 0}, "on_each_pair's_order": {"agree": 0, "disagree": 0, "too_close_to_tell": 1}}, "r²SCAN against r²SCAN+rVV10": {"on_each_member's_sign": {"agree": 2, "disagree": 0}, "on_each_pair's_order": {"agree": 0, "disagree": 0, "too_close_to_tell": 1}, "mean_difference": -1.7, "mean_absolute_difference_as_percent_of_the_mean_size": 3.2, "mean_absolute_difference_in_changes_between_members_as_percent_of_their_mean_size": 50.0}, "PBEsol against r²SCAN+rVV10": {"on_each_member's_sign": {"agree": 2, "disagree": 0}, "on_each_pair's_order": {"agree": 0, "disagree": 0, "too_close_to_tell": 1}, "mean_difference": -3.55, "mean_absolute_difference_as_percent_of_the_mean_size": 6.7, "mean_absolute_difference_in_changes_between_members_as_percent_of_their_mean_size": 154.2}, "LDA against r²SCAN+rVV10": {"on_each_member's_sign": {"agree": 2, "disagree": 0}, "on_each_pair's_order": {"agree": 0, "disagree": 0, "too_close_to_tell": 1}, "mean_difference": -6.35, "mean_absolute_difference_as_percent_of_the_mean_size": 12.0, "mean_absolute_difference_in_changes_between_members_as_percent_of_their_mean_size": 170.8}, "HSE06 against r²SCAN+rVV10": {"on_each_member's_sign": {"agree": 2, "disagree": 0}, "on_each_pair's_order": {"agree": 0, "disagree": 0, "too_close_to_tell": 1}, "mean_difference": -3.3, "mean_absolute_difference_as_percent_of_the_mean_size": 6.3, "mean_absolute_difference_in_changes_between_members_as_percent_of_their_mean_size": 125.0}}}, {"quantity": "the barrier to uniform reversal across the cation planes, in meV per formula unit", "methods_and_checks": ["DFT, from structures that the learned potential PET-MAD proposed. Each semilocal functional has its own relaxations, and any other method is a single point on those of r²SCAN+rVV10. A barrier is its top over the starting state, so it leaves out the larger climb from any lower structure on the way. Barriers have no measured values. The nearest checks against measurements follow, for r²SCAN+rVV10. The steepest slope of a uniform reversal's energy against its polarisation, on the route where it's least, against the coercive fields along c of (111) HfO2 films with Ce, Y or Zr: 7.7 times as large on 5 values (mark 50%). This missed our marks. Films switch by nuclei and moving walls."], "members": [{"member": "n = 0 (Zr24Hf8O64)", "r²SCAN+rVV10": 138.6, "r²SCAN": 152.0, "PBEsol": 143.6, "LDA": 139.5, "HSE06": 172.6}, {"member": "n = 1 (Zr23Hf7La2O63)", "r²SCAN+rVV10": 128.8, "r²SCAN": 139.4, "PBEsol": 130.8, "LDA": 128.5, "HSE06": 157.1}, {"member": "n = 2 (Zr21Hf7La4O62)", "note": "Its own record lists a doubt. The cell that is listed as the polar phase is strongly distorted, and lies 38% of the way to the tetragonal phase. In PBEsol, the reversed state of the route across the cation planes relaxed to a structure nearer to the tetragonal phase. In LDA, the reversed state of the route across the cation planes relaxed to a structure nearer to the tetragonal phase. On the route across the cation planes, in r²SCAN+rVV10 and r²SCAN, an atom ends on another site than its own, as when it fills a vacancy. That hop is part of the route's energies and of the charge that it moves.", "r²SCAN": 180.3, "HSE06": 197.8}]}, {"quantity": "the barrier on the lowest free path found, in meV per formula unit", "methods_and_checks": ["DFT, from structures that the learned potential PET-MAD proposed. Each semilocal functional has its own relaxations, and any other method is a single point on those of r²SCAN+rVV10. A barrier is its top over the starting state, so it leaves out the larger climb from any lower structure on the way. On a free path the rows of atoms needn't reverse in step, so its barrier depends on the cell's size. The main method is r²SCAN+rVV10. The other methods have only the saddle that is highest in the main one. Barriers have no measured values. The nearest checks against measurements follow, for r²SCAN+rVV10. The steepest slope of a uniform reversal's energy against its polarisation, on the route where it's least, against the coercive fields along c of (111) HfO2 films with Ce, Y or Zr: 7.7 times as large on 5 values (mark 50%). This missed our marks. Films switch by nuclei and moving walls."], "members": [{"member": "n = 0 (Zr24Hf8O64)", "note": "Its rows are in step at its top.", "r²SCAN+rVV10": 51.1, "r²SCAN": 50.1, "PBEsol": 49.3, "LDA": 45.7, "HSE06": 49.4}, {"member": "n = 1 (Zr23Hf7La2O63)", "r²SCAN+rVV10": 34.2, "r²SCAN": 32.7, "PBEsol": 31.4, "LDA": 28.7, "HSE06": 31.1}, {"member": "n = 2 (Zr21Hf7La4O62)", "note": "Not every route had a reversed state to search towards. The free path began as the route across the cation planes. Its own record lists a doubt. The cell that is listed as the polar phase is strongly distorted, and lies 38% of the way to the tetragonal phase. On the route across the cation planes, in r²SCAN+rVV10 and r²SCAN, an atom ends on another site than its own, as when it fills a vacancy. That hop is part of the route's energies and of the charge that it moves.", "r²SCAN": 58.9, "PBEsol": 60.5, "LDA": 66.0, "HSE06": 64.1}]}, {"quantity": "the polarisation that reverses by the tetragonal structure, in μC/cm²", "methods_and_checks": ["DFT, from structures that the learned potential PET-MAD proposed. Each semilocal functional has its own relaxations, and any other method is a single point on those of r²SCAN+rVV10. The nearest checks against measurements follow, for r²SCAN+rVV10. The polarisation by the tetragonal route, against spontaneous ones inferred from Y-doped HfO2 films: 12% off on 3 values (mark 20%). This met our marks. That polarisation, against √3 times the remanent one of (111) HfO2 films with Ce, Y or Zr: 2.1 times as large on 5 values (mark 20%); the changes are 46% off; 2 of 2 go the right way. This missed our marks. A remanent value counts only the part of a film that is polar and switches."], "members": [{"member": "n = 0 (Zr24Hf8O64)", "r²SCAN+rVV10": 53.7, "r²SCAN": 51.8, "PBEsol": 54.4, "LDA": 56.5}, {"member": "n = 1 (Zr23Hf7La2O63)", "r²SCAN+rVV10": 46.8, "r²SCAN": 45.1, "PBEsol": 47.3, "LDA": 48.4}, {"member": "n = 2 (Zr21Hf7La4O62)", "note": "No value, as the reversed state relaxed to a structure nearer to the cubic phase."}], "agreement": {"margin": 0.3, "all methods": {"on_each_member's_sign": {"agree": 2, "disagree": 0}, "on_each_pair's_order": {"agree": 1, "disagree": 0}}, "r²SCAN against r²SCAN+rVV10": {"on_each_member's_sign": {"agree": 2, "disagree": 0}, "on_each_pair's_order": {"agree": 1, "disagree": 0}, "mean_difference": -1.8, "mean_absolute_difference_as_percent_of_the_mean_size": 3.6, "mean_absolute_difference_in_changes_between_members_as_percent_of_their_mean_size": 2.9}, "PBEsol against r²SCAN+rVV10": {"on_each_member's_sign": {"agree": 2, "disagree": 0}, "on_each_pair's_order": {"agree": 1, "disagree": 0}, "mean_difference": 0.6, "mean_absolute_difference_as_percent_of_the_mean_size": 1.2, "mean_absolute_difference_in_changes_between_members_as_percent_of_their_mean_size": 2.9}, "LDA against r²SCAN+rVV10": {"on_each_member's_sign": {"agree": 2, "disagree": 0}, "on_each_pair's_order": {"agree": 1, "disagree": 0}, "mean_difference": 2.2, "mean_absolute_difference_as_percent_of_the_mean_size": 4.4, "mean_absolute_difference_in_changes_between_members_as_percent_of_their_mean_size": 17.4}}}, {"quantity": "the polarisation that reverses across the cation planes, in μC/cm²", "methods_and_checks": ["DFT, from structures that the learned potential PET-MAD proposed. Each semilocal functional has its own relaxations, and any other method is a single point on those of r²SCAN+rVV10. The nearest checks against measurements follow, for r²SCAN+rVV10. The polarisation by the tetragonal route, against spontaneous ones inferred from Y-doped HfO2 films: 12% off on 3 values (mark 20%). This met our marks. That polarisation, against √3 times the remanent one of (111) HfO2 films with Ce, Y or Zr: 2.1 times as large on 5 values (mark 20%); the changes are 46% off; 2 of 2 go the right way. This missed our marks. A remanent value counts only the part of a film that is polar and switches."], "members": [{"member": "n = 0 (Zr24Hf8O64)", "r²SCAN+rVV10": 66.9, "r²SCAN": 68.2, "PBEsol": 66.6, "LDA": 66.4}, {"member": "n = 1 (Zr23Hf7La2O63)", "r²SCAN+rVV10": 65.0, "r²SCAN": 66.4, "PBEsol": 65.4, "LDA": 65.1}, {"member": "n = 2 (Zr21Hf7La4O62)", "note": "Its own record lists a doubt. The cell that is listed as the polar phase is strongly distorted, and lies 38% of the way to the tetragonal phase. In PBEsol, the reversed state of the route across the cation planes relaxed to a structure nearer to the tetragonal phase. In LDA, the reversed state of the route across the cation planes relaxed to a structure nearer to the tetragonal phase. On the route across the cation planes, in r²SCAN+rVV10 and r²SCAN, an atom ends on another site than its own, as when it fills a vacancy. That hop is part of the route's energies and of the charge that it moves.", "r²SCAN": 75.4}]}]}